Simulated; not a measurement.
{"formula": "TlPb2Cl5", "space_group": "P2_1/c", "property": "spin–orbit splittings at the band edges", "method": {"name": "r²SCAN with spin–orbit coupling", "program": "dft", "known_error": "In our tests on 11 semiconductors with no atom heavier than tellurium, r²SCAN's split-off energies were typically 5% under the measured ones (in Carrier and Wei, arXiv:cond-mat/0403409), while its gaps are usually too narrow, and its spin splittings have had only one test against measurement (Sakano et al., arXiv:1205.3005)."}, "notes": ["The bands, and so the gap, were made self-consistent with spin–orbit coupling, with no atom moved.", "The crystal has an inversion, which with time reversal keeps every level twofold, so no band's spins are split.", "The ground state's gap with the coupling is from another run, whose band edges were sought in another way.", "Coordinates of k are in the reciprocal axes of the conventional cell.", "The remaining notes are on the crystal's structure and ground state.", "Without spin–orbit coupling, the gap in r²SCAN+rVV10 of a halide of Tl or Pb is typically about 10% too narrow.", "With spin–orbit coupling a gap in r²SCAN+rVV10 is usually too narrow, so it needn't be nearer the real one than the gap without."], "caution": "The crystal's structure or ground state is in some doubt; see the notes after the results.", "values": {"r²SCAN_gap_without_the_coupling_eV": 3.71, "r²SCAN_gap_with_the_coupling_eV": 3.17, "valence_top_at": "Γ", "conduction_bottom_at": "near k = (0, 0.12, 0)", "valence_spin_splitting_meV": 0, "valence_spin_splitting_coefficient_α_eV_Å": 0, "conduction_spin_splitting_meV": 0, "conduction_spin_splitting_coefficient_α_eV_Å": 0}, "structure": {"cell": {"a": 8.915, "b": 7.851, "c": 12.4, "beta": 90.19}, "sites": [["Tl", "4e", 0.0109, 0.0526, 0.1666], ["Pb", "4e", 0.2464, 0.569, 0.0069], ["Pb", "4e", 0.495, 0.5167, 0.3244], ["Cl", "4e", 0.0422, 0.1777, 0.4167], ["Cl", "4e", 0.2692, 0.6868, 0.7766], ["Cl", "4e", 0.2763, 0.1556, 0.6886], ["Cl", "4e", 0.2787, 0.5389, 0.5011], ["Cl", "4e", 0.4572, 0.167, 0.4041]], "relaxed_in": "r²SCAN+rVV10", "starting_structure": "a calculated one from the Materials Project"}, "ground_state": {"method": "r²SCAN+rVV10", "program": "dft", "energy_above_hull_meV_per_atom": 0, "magnetic_order": "none"}, "notes_on_the_results": {"notes": ["Without the coupling, neither edge is a threefold level that lies clear of the other bands, so no split-off energy is given.", "The remaining notes are on the crystal's structure and ground state.", "The ground state's band edges weren't searched for again with spin–orbit coupling, so its gap with that may be too wide."]}, "run_times": {"this_property": ["r²SCAN single point, 2 runs (32 atoms): 8 s (18 k-points) and 16 s (48 k-points) on 16 vCPUs (AMD EPYC).", "r²SCAN single point with band energies, 2 runs (32 atoms, 18 k-points): 10 s (bands at 5 k-points) and 26 s (bands at 58 k-points) on 16 vCPUs (AMD EPYC).", "r²SCAN+SOC single point with band energies (32 atoms, 18 k-points, with a search for the band edges over many further k-points): 50 s on 16 vCPUs (Intel Xeon).", "Together these used 29 vCPU-minutes."]}}